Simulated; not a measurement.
{"material": "Cr on BeTe(001)", "family": "semiconductors under one contact", "design": {"semiconductor": "BeTe", "face": "(001)", "contact": "Cr"}, "name": "Cr on BeTe(001)", "semiconductor": "BeTe", "semiconductor_face": "(001)", "contact": "Cr", "contact_structure": "bcc", "contact_space_group": "Im-3m", "spin": "none, so any magnetic order is left out", "terminating_element": null, "segregated_element": null, "method": "Periodic cells of alternating semiconductor and contact, each with two interfaces and its own orientation of the contact, which takes the strain. The learned potential PET-MAD chose each cell's endings and arrangement. Our DFT code then relaxed all but the semiconductor's middle in r²SCAN (PAW, 480 eV). A barrier joins r²SCAN's Fermi level to the bulk's HSE06 band edges through the electrostatic potential in that middle, with spin–orbit coupling in the valence edge. It and the interface energy are means of the cell's two interfaces. The interface energy is against the bulk semiconductor and the strained contact, whose strain energy is the learned potential's, at the chemical potentials given, which are in the middle of any range that is left free, and against the pure element for any added atoms. That with no reservoir has each cell at the potentials that favour it least, of those that the two crystals allow. A relaxation has settled once its forces are under 0.12 eV/Å and the next step promises under 0.03 eV, or once they are under 0.35 eV/Å and two steps have gained under 0.03 eV.", "check_against_measurements": {"summary": "The calculated electron barriers were compared with 84 published values, for cleanly laid metals and a few silicides on 16 semiconductors, and their difference between two semiconductors under one contact was 0.42 eV off (root mean square), or 0.38 eV without two partly finished cases. Diamond, SiC, GaN and ZnO were then set aside, as their barriers had been 0.6 to 1.2 eV off in separate checks of changing the contact, and on the other eleven it was 0.30 eV off, against 0.58 eV for predicting none, with barriers that were 0.16 eV too low on average, and nearly 0.4 eV on ZnS, ZnTe and CdTe. The difference between two contacts on one III–V crystal was worse than predicting none, and so was that between two nitrides or other such compounds on Si or Ge. On Ge, counting a later comparison, six of the seven contacts that were calculated under 0.35 eV measure 0.49 to 0.60. The ordered alloys, InAs, GaSb, AlSb, AlP, BP, BAs, BeTe, CdSe, the polar faces of CdS, compound contacts on any of these but Si and Ge, hole barriers, interface energies and the effect of changing the face are unchecked.", "properties": {"electron barrier": {"bar": "missed, with an error in a change of 0.42 eV, against a bar of 0.40 and 1.50 for predicting no change, once two partly finished cases are counted", "least_change_taken_as_resolved": "0.45 eV"}}, "failed": {"a barrier's change between two contacts on one III–V crystal": "an error in a change of 0.22 eV, against a bar of 0.40 and 0.17 for predicting no change", "a barrier's change between two nitrides or other such compounds on Si or Ge": "an error in a change of 0.36 eV, against a bar of 0.40 and 0.26 for predicting no change"}}, "notes": ["every interface is clean and at 0 K; the search lets the outer 3 to 4 Å of each crystal mix, which for a reactive metal can take up most or all of the contact, as that may be only 11 Å thick", "the search is short and can miss the lowest arrangement, and the barriers have no image lowering or band bending", "the k-mesh is shifted to leave out the zone's centre, so states at a band's very edge aren't sampled; a negative barrier means that the Fermi level lies in the band, and its size is rough", "VASP supplied the band edges' small steps from the k-mesh to the true extrema, and the spin–orbit shift"], "caution": "Some of these results are doubtful; see the notes after them.", "electron_barrier_eV": 2.32, "hole_barrier_eV": 0.09, "hse06_band_gap_eV": 2.41, "interface_energy_J_per_m2": 2.1, "interface_energy_with_no_reservoir_J_per_m2": 2.33, "values_are": "means over the cells", "cells_without_a_result": 0, "barrier_standard_error_eV": 0.16, "barrier_standard_error_is": "from the difference between a cell's two interfaces", "chemical_potentials_against_the_elements_eV": {"Be": -0.47, "Te": -0.47, "Cr": 0.0}, "cells": [{"contact_face": "(100)", "contact_strains_percent": [0.0, 0.0], "area_angstrom2": 64.1, "formula": "Be33Cr69Te36", "electron_barrier_eV": 2.24, "hole_barrier_eV": 0.17, "interface_energy_J_per_m2": 1.95, "rough_electron_barriers_at_the_semiconductors_upper_and_lower_faces_from_the_field_in_its_middle_eV": [1.95, 2.54], "k_mesh": [4, 4, 1], "largest_force_eV_per_angstrom": 0.101, "relaxation_settled": true, "thickest_mixed_layer_angstrom": 0.1, "contact_atoms": 69, "contact_atoms_over_3.6_angstrom_from_the_semiconductors": 39, "structure_from_the_learned_potential": {"lattice_angstrom": [[8.005, 0.0, 0.0], [0.0, 8.005, 0.0], [1.986, -1.995, 37.123]], "species": ["Cr", "Cr", "Cr", "Cr", "Cr", "Cr", "Cr", "Cr", "Cr", "Cr", "Cr", "Cr", "Cr", "Cr", "Cr", "Cr", "Cr", "Cr", "Cr", "Cr", "Cr", "Cr", "Cr", "Be", "Be", "Te", "Te", "Te", "Te", "Be", "Be", "Te", "Te", "Te", "Te", "Be", "Be", "Be", "Be", "Te", "Te", "Te", "Te", "Be", "Be", "Be", "Be", "Te", "Te", "Te", "Te", "Be", "Be", "Be", "Be", "Te", "Te", "Te", "Te", "Be", "Be", "Be", "Be", "Te", "Te", "Te", "Te", "Be", "Be", "Be", "Be", "Te", "Te", "Te", "Te", "Be", "Be", "Be", "Be", "Te", "Te", "Te", "Te", "Be", "Be", "Be", "Te", "Te", "Te", "Te", "Be", "Cr", "Cr", "Cr", "Cr", "Cr", "Cr", "Be", "Cr", "Cr", "Cr", "Cr", "Cr", "Cr", "Cr", "Cr", "Cr", "Cr", "Cr", "Cr", "Cr", "Cr", "Cr", "Cr", "Cr", "Cr", "Cr", "Cr", "Cr", "Cr", "Cr", "Cr", "Cr", "Cr", "Cr", "Cr", "Cr", "Cr", "Cr", "Cr", "Cr", "Cr", "Cr", "Cr", "Cr", "Cr", "Cr", "Cr"], "cartesian_positions_angstrom": [[8.01, -0.014, -15.674], [6.004, 5.986, -15.652], [6.006, 1.993, -15.648], [2.004, 5.982, -15.626], [2.006, 1.996, -15.624], [8.009, 3.991, -15.628], [4.002, 3.99, -15.612], [4.004, -0.012, -15.586], [8.006, 5.984, -14.245], [0.01, 1.994, -14.246], [4.006, 5.987, -14.196], [3.999, 1.992, -14.192], [1.994, 3.988, -14.121], [1.984, -0.015, -14.182], [6.032, -0.014, -14.19], [6.011, 3.99, -14.148], [8.008, 7.987, -12.915], [6.01, 1.918, -12.898], [2.009, 6.072, -12.835], [6.006, 6.07, -12.902], [7.959, 3.988, -12.849], [2.004, 1.904, -12.852], [4.018, 3.992, -12.815], [4.003, -0.015, -12.829], [1.955, 3.981, -11.476], [4.034, 1.927, -11.134], [4.058, 6.048, -11.114], [7.974, 1.936, -11.096], [-0.03, 6.036, -11.083], [1.995, 6.162, -9.589], [6.036, 1.956, -9.455], [2.015, 3.982, -8.634], [6.0, 4.106, -8.525], [6.008, 7.871, -8.426], [2.005, 0.18, -8.43], [7.987, 4.0, -7.136], [4.029, 3.997, -7.126], [4.001, 0.002, -7.046], [0.008, -0.0, -7.044], [3.991, 5.984, -5.653], [3.998, 2.019, -5.649], [0.013, 5.982, -5.654], [0.006, 2.022, -5.653], [6.004, 2.001, -4.245], [6.004, 6.004, -4.245], [2.001, 2.001, -4.245], [2.001, 6.004, -4.245], [6.004, 4.002, -2.83], [6.004, 8.005, -2.83], [2.001, 4.002, -2.83], [2.001, 8.005, -2.83], [0.0, 0.0, -1.415], [0.0, 4.002, -1.415], [4.002, 0.0, -1.415], [4.002, 4.002, -1.415], [0.0, 2.001, 0.0], [0.0, 6.004, 0.0], [4.002, 2.001, 0.0], [4.002, 6.004, 0.0], [2.001, 6.004, 1.415], [2.001, 2.001, 1.415], [6.004, 6.004, 1.415], [6.004, 2.001, 1.415], [2.001, 8.005, 2.83], [2.001, 4.002, 2.83], [6.004, 8.005, 2.83], [6.004, 4.002, 2.83], [4.002, 4.002, 4.245], [4.002, 0.0, 4.245], [8.005, 4.002, 4.245], [8.005, 0.0, 4.245], [4.006, 5.999, 5.66], [4.002, 2.003, 5.657], [-0.005, 5.999, 5.661], [-0.002, 2.004, 5.658], [1.995, 1.935, 7.074], [1.995, 6.058, 7.072], [6.005, 1.944, 7.08], [6.006, 6.068, 7.092], [1.988, 3.994, 8.482], [2.132, 7.996, 8.511], [5.982, 3.996, 8.5], [5.905, 0.013, 8.537], [0.027, 7.963, 9.515], [7.992, 3.992, 9.848], [3.969, 4.018, 9.89], [7.984, 6.047, 11.215], [0.019, 1.942, 11.291], [4.034, 1.968, 11.284], [3.971, 6.04, 11.312], [2.039, 2.011, 12.985], [0.08, 4.015, 13.03], [3.955, 3.993, 13.046], [6.026, 1.898, 13.064], [1.915, 6.122, 13.067], [6.037, 6.076, 13.072], [3.884, 0.041, 13.1], [7.973, 7.932, 13.193], [5.989, 4.005, 14.318], [2.004, 4.025, 14.344], [7.995, 2.02, 14.343], [2.024, 7.974, 14.371], [5.969, 7.988, 14.388], [4.001, 2.003, 14.393], [4.004, 5.992, 14.412], [7.981, 5.968, 14.441], [1.993, 2.007, 15.754], [7.989, 8.002, 15.793], [4.002, 3.999, 15.809], [6.0, 2.003, 15.816], [7.988, 3.987, 15.811], [5.991, 5.987, 15.832], [1.991, 5.992, 15.84], [3.996, 8.0, 15.847], [5.997, 8.0, 17.227], [3.992, 5.996, 17.239], [5.994, 3.992, 17.198], [3.991, 1.995, 17.236], [1.987, 8.004, 17.225], [7.996, 5.998, 17.247], [1.992, 3.99, 17.209], [8.0, 1.99, 17.228], [5.994, 1.994, 18.659], [3.993, 8.0, 18.662], [5.994, 5.997, 18.673], [3.993, 3.993, 18.654], [1.99, 1.993, 18.637], [7.994, 8.0, 18.642], [1.989, 5.998, 18.649], [7.993, 3.993, 18.645], [5.991, 3.997, 20.072], [3.994, 1.995, 20.114], [5.991, 7.996, 20.081], [3.996, 5.997, 20.085], [1.991, 3.994, 20.06], [7.99, 1.996, 20.1], [1.991, 8.0, 20.065], [7.988, 5.996, 20.084]]}, "structure_relaxed_in_r2scan": {"lattice_angstrom": [[8.005, 0.0, 0.0], [0.0, 8.005, 0.0], [1.996, -1.964, 37.123]], "species": ["Cr", "Cr", "Cr", "Cr", "Cr", "Cr", "Cr", "Cr", "Cr", "Cr", "Cr", "Cr", "Cr", "Cr", "Cr", "Cr", "Cr", "Cr", "Cr", "Cr", "Cr", "Cr", "Cr", "Be", "Be", "Te", "Te", "Te", "Te", "Be", "Be", "Te", "Te", "Te", "Te", "Be", "Be", "Be", "Be", "Te", "Te", "Te", "Te", "Be", "Be", "Be", "Be", "Te", "Te", "Te", "Te", "Be", "Be", "Be", "Be", "Te", "Te", "Te", "Te", "Be", "Be", "Be", "Be", "Te", "Te", "Te", "Te", "Be", "Be", "Be", "Be", "Te", "Te", "Te", "Te", "Be", "Be", "Be", "Be", "Te", "Te", "Te", "Te", "Be", "Be", "Be", "Te", "Te", "Te", "Te", "Be", "Cr", "Cr", "Cr", "Cr", "Cr", "Cr", "Be", "Cr", "Cr", "Cr", "Cr", "Cr", "Cr", "Cr", "Cr", "Cr", "Cr", "Cr", "Cr", "Cr", "Cr", "Cr", "Cr", "Cr", "Cr", "Cr", "Cr", "Cr", "Cr", "Cr", "Cr", "Cr", "Cr", "Cr", "Cr", "Cr", "Cr", "Cr", "Cr", "Cr", "Cr", "Cr", "Cr", "Cr", "Cr", "Cr", "Cr"], "cartesian_positions_angstrom": [[8.005, -0.038, -15.712], [5.998, 5.965, -15.721], [6.0, 1.968, -15.718], [2.004, 5.964, -15.686], [2.004, 1.968, -15.701], [8.001, 3.966, -15.707], [4.003, 3.965, -15.67], [4.008, -0.037, -15.608], [8.001, 5.961, -14.255], [0.007, 1.969, -14.26], [4.007, 5.959, -14.236], [3.993, 1.971, -14.236], [1.993, 3.966, -14.183], [1.982, -0.039, -14.27], [6.034, -0.034, -14.266], [6.015, 3.968, -14.234], [8.076, 7.953, -12.953], [6.049, 1.956, -12.993], [1.966, 6.036, -12.938], [6.04, 6.0, -12.992], [7.972, 3.965, -12.91], [1.969, 1.892, -12.958], [4.022, 3.965, -12.93], [4.002, -0.044, -12.923], [1.988, 3.943, -11.54], [4.033, 1.915, -11.238], [4.059, 5.98, -11.205], [7.964, 1.893, -11.144], [-0.05, 6.013, -11.119], [1.947, 6.142, -9.553], [6.146, 1.981, -9.387], [2.014, 3.975, -8.637], [5.989, 4.112, -8.512], [5.992, 7.881, -8.453], [2.003, 0.165, -8.444], [7.991, 4.007, -7.122], [4.014, 4.0, -7.107], [3.993, 0.008, -7.044], [0.006, 0.003, -7.05], [3.993, 5.991, -5.657], [3.996, 2.02, -5.652], [0.01, 5.99, -5.66], [0.006, 2.022, -5.66], [6.004, 2.001, -4.245], [6.004, 6.004, -4.245], [2.001, 2.001, -4.245], [2.001, 6.004, -4.245], [6.004, 4.002, -2.83], [6.004, 8.005, -2.83], [2.001, 4.002, -2.83], [2.001, 8.005, -2.83], [0.0, 0.0, -1.415], [0.0, 4.002, -1.415], [4.002, 0.0, -1.415], [4.002, 4.002, -1.415], [0.0, 2.001, 0.0], [0.0, 6.004, 0.0], [4.002, 2.001, 0.0], [4.002, 6.004, 0.0], [2.001, 6.004, 1.415], [2.001, 2.001, 1.415], [6.004, 6.004, 1.415], [6.004, 2.001, 1.415], [2.001, 8.005, 2.83], [2.001, 4.002, 2.83], [6.004, 8.005, 2.83], [6.004, 4.002, 2.83], [4.002, 4.002, 4.245], [4.002, 0.0, 4.245], [8.005, 4.002, 4.245], [8.005, 0.0, 4.245], [4.005, 5.998, 5.672], [4.002, 2.004, 5.664], [-0.004, 5.997, 5.67], [-0.003, 2.007, 5.662], [1.991, 1.937, 7.066], [1.993, 6.058, 7.074], [6.009, 1.943, 7.073], [6.01, 6.062, 7.09], [1.996, 3.988, 8.502], [2.128, 8.004, 8.514], [5.984, 3.987, 8.522], [5.899, 0.014, 8.535], [0.02, 7.933, 9.469], [8.002, 4.009, 9.842], [3.976, 4.036, 9.905], [7.991, 6.051, 11.243], [0.003, 1.95, 11.362], [4.036, 1.965, 11.332], [3.963, 6.058, 11.298], [2.042, 2.021, 13.03], [0.083, 4.037, 13.089], [3.964, 4.033, 13.083], [6.011, 1.906, 13.125], [1.933, 6.113, 13.118], [6.014, 6.078, 13.098], [3.931, 0.012, 13.146], [7.986, 7.953, 13.196], [6.0, 4.011, 14.312], [2.005, 4.037, 14.364], [8.0, 2.022, 14.373], [2.017, 7.978, 14.395], [5.978, 7.989, 14.388], [4.009, 2.013, 14.372], [4.002, 5.998, 14.359], [7.984, 5.984, 14.415], [1.996, 2.021, 15.747], [7.997, 8.018, 15.771], [4.008, 4.01, 15.835], [6.003, 2.015, 15.812], [7.993, 3.996, 15.802], [5.995, 6.001, 15.859], [1.998, 6.008, 15.848], [3.996, 8.013, 15.848], [6.004, 8.014, 17.207], [3.999, 6.003, 17.2], [5.997, 3.998, 17.187], [3.989, 2.003, 17.204], [1.992, 8.014, 17.225], [7.998, 6.007, 17.216], [1.995, 3.996, 17.194], [8.007, 2.002, 17.215], [5.998, 2.001, 18.631], [3.996, 8.005, 18.627], [5.998, 6.004, 18.67], [3.997, 4.004, 18.637], [1.993, 2.004, 18.596], [8.0, 8.011, 18.599], [1.996, 6.004, 18.629], [8.001, 4.002, 18.603], [5.998, 4.01, 20.043], [4.004, 2.003, 20.065], [6.0, 8.0, 20.049], [4.006, 6.003, 20.034], [1.997, 4.002, 20.038], [7.997, 2.003, 20.054], [1.996, 8.008, 20.047], [7.993, 6.005, 20.042]]}}, {"contact_face": "(100)", "contact_strains_percent": [0.0, 0.0], "area_angstrom2": 80.1, "formula": "Be40Cr87Te46", "electron_barrier_eV": 2.4, "hole_barrier_eV": 0.01, "interface_energy_J_per_m2": 2.26, "rough_electron_barriers_at_the_semiconductors_upper_and_lower_faces_from_the_field_in_its_middle_eV": [2.5, 2.3], "k_mesh": [4, 4, 1], "largest_force_eV_per_angstrom": 0.091, "relaxation_settled": true, "thickest_mixed_layer_angstrom": 0.3, "contact_atoms": 87, "contact_atoms_over_3.6_angstrom_from_the_semiconductors": 52, "structure_from_the_learned_potential": {"lattice_angstrom": [[4.002, 8.005, 0.0], [-8.005, 4.002, 0.0], [1.283, -3.179, 38.121]], "species": ["Cr", "Cr", "Cr", "Cr", "Cr", "Cr", "Cr", "Cr", "Cr", "Cr", "Cr", "Cr", "Cr", "Cr", "Cr", "Cr", "Cr", "Cr", "Cr", "Cr", "Cr", "Cr", "Cr", "Cr", "Be", "Cr", "Cr", "Cr", "Cr", "Cr", "Be", "Te", "Te", "Te", "Te", "Te", "Te", "Be", "Be", "Be", "Te", "Te", "Te", "Te", "Te", "Be", "Be", "Be", "Be", "Be", "Te", "Te", "Te", "Te", "Te", "Be", "Be", "Be", "Be", "Be", "Te", "Te", "Te", "Te", "Te", "Be", "Be", "Be", "Be", "Be", "Te", "Te", "Te", "Te", "Te", "Be", "Be", "Be", "Be", "Be", "Te", "Te", "Te", "Te", "Te", "Be", "Be", "Be", "Be", "Be", "Te", "Te", "Te", "Te", "Te", "Be", "Be", "Be", "Be", "Be", "Te", "Te", "Te", "Te", "Te", "Be", "Be", "Be", "Te", "Te", "Te", "Te", "Be", "Te", "Cr", "Cr", "Cr", "Cr", "Cr", "Cr", "Cr", "Cr", "Be", "Cr", "Cr", "Cr", "Cr", "Cr", "Cr", "Cr", "Cr", "Cr", "Cr", "Cr", "Cr", "Cr", "Cr", "Cr", "Cr", "Cr", "Cr", "Cr", "Cr", "Cr", "Cr", "Cr", "Cr", "Cr", "Cr", "Cr", "Cr", "Cr", "Cr", "Cr", "Cr", "Cr", "Cr", "Cr", "Cr", "Cr", "Cr", "Cr", "Cr", "Cr", "Cr", "Cr", "Cr", "Cr", "Cr", "Cr", "Cr", "Cr", "Cr"], "cartesian_positions_angstrom": [[1.578, 5.182, -16.4], [-1.237, 5.609, -16.4], [-1.649, 2.786, -16.384], [-4.036, 5.985, -16.379], [1.968, 7.988, -16.359], [-4.448, 3.171, -16.343], [1.157, 2.365, -16.336], [-3.237, 11.575, -16.32], [-3.63, 8.783, -16.313], [-0.839, 8.397, -16.311], [-2.839, 4.392, -14.99], [0.38, 6.808, -14.993], [-0.046, 4.006, -14.975], [-5.242, 7.574, -14.942], [-0.457, 1.161, -14.912], [-2.426, 7.2, -14.909], [-5.644, 4.726, -14.89], [3.176, 6.376, -14.863], [0.761, 9.6, -14.849], [-2.026, 9.98, -14.78], [-4.135, 5.914, -13.693], [1.522, 5.099, -13.686], [-1.131, 5.642, -13.662], [-1.581, 2.96, -13.657], [1.124, 2.361, -13.64], [1.952, 7.988, -13.599], [-4.321, 3.194, -13.501], [-3.296, 11.632, -13.477], [-3.654, 8.843, -13.458], [-0.762, 8.418, -13.4], [-2.515, 7.105, -12.466], [-5.394, 7.393, -11.984], [-2.728, 4.679, -11.845], [-0.524, 1.429, -11.85], [0.545, 6.572, -11.782], [-0.284, 9.879, -11.192], [-3.749, 10.204, -11.185], [2.182, 6.102, -9.771], [-2.24, 1.921, -9.74], [-2.022, 10.033, -9.506], [2.001, 4.036, -8.58], [-1.984, 3.971, -8.546], [-2.021, 7.875, -8.516], [-5.979, 4.168, -8.494], [2.005, 8.01, -8.375], [0.013, 3.998, -7.15], [-4.009, 8.02, -7.127], [-3.998, 3.993, -7.111], [-0.102, 7.988, -7.045], [-7.893, 4.022, -7.034], [-0.004, 10.002, -5.646], [-4.001, 6.009, -5.665], [-3.998, 10.006, -5.648], [0.013, 2.027, -5.648], [-0.009, 5.978, -5.654], [2.001, 6.004, -4.245], [-2.001, 2.001, -4.245], [-2.001, 6.004, -4.245], [-2.001, 10.006, -4.245], [-6.004, 6.004, -4.245], [2.001, 8.005, -2.83], [-2.001, 4.002, -2.83], [-2.001, 8.005, -2.83], [-6.004, 4.002, -2.83], [-6.004, 8.005, -2.83], [-4.002, 8.005, -1.415], [0.0, 0.0, -1.415], [0.0, 4.002, -1.415], [0.0, 8.005, -1.415], [-4.002, 4.002, -1.415], [-4.002, 10.006, 0.0], [0.0, 2.001, 0.0], [0.0, 6.004, 0.0], [0.0, 10.006, 0.0], [-4.002, 6.004, 0.0], [-2.001, 6.004, 1.415], [-2.001, 10.006, 1.415], [-6.004, 6.004, 1.415], [2.001, 6.004, 1.415], [-2.001, 2.001, 1.415], [-2.001, 8.005, 2.83], [-6.004, 4.002, 2.83], [-6.004, 8.005, 2.83], [2.001, 8.005, 2.83], [-2.001, 4.002, 2.83], [0.0, 4.002, 4.245], [0.0, 8.005, 4.245], [-4.002, 4.002, 4.245], [-4.002, 8.005, 4.245], [4.002, 8.005, 4.245], [0.011, 5.992, 5.655], [0.021, 10.008, 5.635], [-4.013, 5.999, 5.652], [-4.036, 10.012, 5.641], [0.004, 2.002, 5.667], [-2.003, 10.102, 6.992], [-2.004, 5.888, 7.052], [-2.002, 1.991, 7.126], [-5.999, 6.032, 7.139], [1.99, 5.989, 7.153], [-2.034, 8.025, 8.333], [-6.11, 3.99, 8.484], [-1.871, 3.962, 8.552], [2.068, 7.993, 8.557], [1.914, 4.021, 8.598], [-4.008, 4.1, 9.504], [-0.027, 8.104, 9.58], [-4.008, 7.943, 9.683], [-3.993, 5.946, 11.124], [0.018, 9.946, 11.316], [-3.646, 9.997, 11.347], [-0.401, 6.411, 11.448], [2.023, 6.393, 12.247], [0.027, 2.383, 12.713], [-1.802, 8.585, 13.058], [-5.676, 2.96, 13.214], [-2.285, 5.686, 13.278], [0.782, 8.057, 13.319], [3.664, 7.676, 13.361], [-5.176, 5.979, 13.398], [-2.705, 2.829, 13.412], [-4.785, 8.736, 13.424], [0.512, 5.264, 13.427], [-3.966, 4.402, 14.606], [-3.549, 7.181, 14.617], [-1.185, 4.021, 14.61], [1.647, 3.556, 14.632], [-6.77, 4.776, 14.645], [-1.558, 1.22, 14.648], [2.088, 6.432, 14.661], [-3.146, 9.983, 14.681], [-0.758, 6.852, 14.671], [-0.336, 9.632, 14.682], [0.448, 5.224, 16.042], [-1.948, 8.398, 16.052], [-5.556, 3.203, 16.071], [-2.357, 5.612, 16.079], [0.855, 8.02, 16.096], [3.65, 7.599, 16.105], [0.048, 2.4, 16.1], [-5.159, 5.994, 16.114], [-2.754, 2.822, 16.121], [-4.753, 8.796, 16.126], [-3.95, 4.404, 17.482], [-0.35, 9.605, 17.511], [-0.756, 6.803, 17.518], [-1.15, 4.012, 17.487], [-6.753, 4.805, 17.493], [-3.16, 10.007, 17.513], [-3.556, 7.205, 17.493], [-1.549, 1.208, 17.489], [2.044, 6.408, 17.501], [1.648, 3.608, 17.482], [-5.155, 6.001, 18.918], [-5.56, 3.199, 18.93], [-1.954, 8.405, 18.934], [-2.348, 5.607, 18.936], [0.048, 2.411, 18.913], [3.648, 7.607, 18.922], [-4.757, 8.806, 18.934], [-2.757, 2.808, 18.926], [0.843, 8.008, 18.933], [0.447, 5.21, 18.924], [1.649, 3.607, 20.324], [-6.758, 4.803, 20.332], [-3.159, 10.006, 20.36], [-3.55, 7.204, 20.377], [-1.158, 4.016, 20.357], [-1.557, 1.21, 20.329], [2.048, 6.408, 20.374], [-3.956, 4.4, 20.342], [-0.36, 9.604, 20.366], [-0.75, 6.81, 20.394]]}, "structure_relaxed_in_r2scan": {"lattice_angstrom": [[4.002, 8.005, 0.0], [-8.005, 4.002, 0.0], [1.347, -3.206, 38.092]], "species": ["Cr", "Cr", "Cr", "Cr", "Cr", "Cr", "Cr", "Cr", "Cr", "Cr", "Cr", "Cr", "Cr", "Cr", "Cr", "Cr", "Cr", "Cr", "Cr", "Cr", "Cr", "Cr", "Cr", "Cr", "Be", "Cr", "Cr", "Cr", "Cr", "Cr", "Be", "Te", "Te", "Te", "Te", "Te", "Te", "Be", "Be", "Be", "Te", "Te", "Te", "Te", "Te", "Be", "Be", "Be", "Be", "Be", "Te", "Te", "Te", "Te", "Te", "Be", "Be", "Be", "Be", "Be", "Te", "Te", "Te", "Te", "Te", "Be", "Be", "Be", "Be", "Be", "Te", "Te", "Te", "Te", "Te", "Be", "Be", "Be", "Be", "Be", "Te", "Te", "Te", "Te", "Te", "Be", "Be", "Be", "Be", "Be", "Te", "Te", "Te", "Te", "Te", "Be", "Be", "Be", "Be", "Be", "Te", "Te", "Te", "Te", "Te", "Be", "Be", "Be", "Te", "Te", "Te", "Te", "Be", "Te", "Cr", "Cr", "Cr", "Cr", "Cr", "Cr", "Cr", "Cr", "Be", "Cr", "Cr", "Cr", "Cr", "Cr", "Cr", "Cr", "Cr", "Cr", "Cr", "Cr", "Cr", "Cr", "Cr", "Cr", "Cr", "Cr", "Cr", "Cr", "Cr", "Cr", "Cr", "Cr", "Cr", "Cr", "Cr", "Cr", "Cr", "Cr", "Cr", "Cr", "Cr", "Cr", "Cr", "Cr", "Cr", "Cr", "Cr", "Cr", "Cr", "Cr", "Cr", "Cr", "Cr", "Cr", "Cr", "Cr", "Cr", "Cr", "Cr"], "cartesian_positions_angstrom": [[1.525, 5.197, -16.388], [-1.285, 5.62, -16.388], [-1.686, 2.804, -16.37], [-4.08, 5.994, -16.371], [1.931, 8.013, -16.349], [-4.502, 3.194, -16.323], [1.121, 2.376, -16.288], [-3.284, 11.588, -16.325], [-3.694, 8.799, -16.313], [-0.889, 8.418, -16.325], [-2.878, 4.425, -14.952], [0.331, 6.826, -14.96], [-0.086, 4.026, -14.996], [-5.283, 7.586, -14.936], [-0.513, 1.19, -14.894], [-2.47, 7.21, -14.881], [-5.68, 4.738, -14.902], [3.121, 6.406, -14.869], [0.719, 9.623, -14.873], [-2.086, 9.985, -14.829], [-4.123, 5.938, -13.655], [1.431, 5.106, -13.677], [-1.222, 5.655, -13.645], [-1.625, 3.01, -13.633], [1.086, 2.37, -13.678], [1.864, 7.949, -13.629], [-4.3, 3.143, -13.491], [-3.36, 11.576, -13.524], [-3.692, 8.836, -13.492], [-0.8, 8.476, -13.448], [-2.471, 7.21, -12.422], [-5.438, 7.444, -12.015], [-2.804, 4.648, -11.801], [-0.587, 1.371, -11.911], [0.454, 6.612, -11.783], [-0.292, 9.835, -11.175], [-3.757, 10.171, -11.194], [2.232, 6.111, -9.734], [-2.296, 1.9, -9.709], [-2.036, 10.03, -9.508], [2.009, 4.055, -8.572], [-2.005, 3.922, -8.504], [-2.032, 7.859, -8.528], [-5.995, 4.148, -8.482], [2.015, 8.007, -8.358], [0.022, 4.0, -7.123], [-3.994, 8.009, -7.108], [-4.033, 3.992, -7.083], [-0.108, 7.991, -7.049], [-7.899, 4.016, -7.014], [-0.006, 9.996, -5.649], [-4.001, 6.002, -5.666], [-3.999, 9.997, -5.65], [0.01, 2.023, -5.648], [-0.011, 5.986, -5.664], [2.001, 6.004, -4.245], [-2.001, 2.001, -4.245], [-2.001, 6.004, -4.245], [-2.001, 10.006, -4.245], [-6.004, 6.004, -4.245], [2.001, 8.005, -2.83], [-2.001, 4.002, -2.83], [-2.001, 8.005, -2.83], [-6.004, 4.002, -2.83], [-6.004, 8.005, -2.83], [-4.002, 8.005, -1.415], [0.0, 0.0, -1.415], [0.0, 4.002, -1.415], [0.0, 8.005, -1.415], [-4.002, 4.002, -1.415], [-4.002, 10.006, 0.0], [0.0, 2.001, 0.0], [0.0, 6.004, 0.0], [0.0, 10.006, 0.0], [-4.002, 6.004, 0.0], [-2.001, 6.004, 1.415], [-2.001, 10.006, 1.415], [-6.004, 6.004, 1.415], [2.001, 6.004, 1.415], [-2.001, 2.001, 1.415], [-2.001, 8.005, 2.83], [-6.004, 4.002, 2.83], [-6.004, 8.005, 2.83], [2.001, 8.005, 2.83], [-2.001, 4.002, 2.83], [0.0, 4.002, 4.245], [0.0, 8.005, 4.245], [-4.002, 4.002, 4.245], [-4.002, 8.005, 4.245], [4.002, 8.005, 4.245], [0.017, 5.994, 5.658], [0.013, 10.009, 5.644], [-4.016, 6.0, 5.651], [-4.026, 10.016, 5.646], [0.006, 2.003, 5.676], [-2.001, 10.103, 6.996], [-2.005, 5.9, 7.028], [-2.01, 1.976, 7.106], [-5.996, 6.038, 7.122], [2.004, 6.001, 7.134], [-2.009, 8.022, 8.347], [-6.135, 4.0, 8.497], [-1.874, 3.964, 8.533], [2.089, 7.993, 8.566], [1.938, 4.029, 8.581], [-4.012, 4.175, 9.399], [-0.008, 8.017, 9.589], [-3.99, 7.939, 9.653], [-3.95, 5.957, 11.14], [0.034, 9.85, 11.361], [-3.625, 10.056, 11.368], [-0.313, 6.226, 11.401], [2.029, 6.378, 12.297], [0.07, 2.373, 12.777], [-1.86, 8.642, 13.172], [-5.638, 2.964, 13.225], [-2.228, 5.691, 13.276], [0.74, 7.972, 13.351], [3.684, 7.664, 13.409], [-5.075, 5.952, 13.427], [-2.751, 2.804, 13.429], [-4.734, 8.754, 13.446], [0.561, 5.231, 13.476], [-3.938, 4.4, 14.641], [-3.514, 7.165, 14.641], [-1.173, 4.02, 14.654], [1.681, 3.547, 14.68], [-6.749, 4.771, 14.7], [-1.552, 1.206, 14.681], [2.098, 6.415, 14.692], [-3.145, 9.975, 14.687], [-0.724, 6.844, 14.663], [-0.341, 9.632, 14.695], [0.463, 5.198, 16.064], [-1.926, 8.392, 16.094], [-5.545, 3.206, 16.106], [-2.338, 5.597, 16.104], [0.873, 8.014, 16.129], [3.666, 7.593, 16.132], [0.066, 2.382, 16.106], [-5.144, 6.001, 16.144], [-2.728, 2.81, 16.144], [-4.736, 8.789, 16.158], [-3.934, 4.393, 17.497], [-0.337, 9.59, 17.519], [-0.732, 6.794, 17.506], [-1.136, 4.002, 17.513], [-6.738, 4.8, 17.512], [-3.147, 10.003, 17.515], [-3.536, 7.198, 17.506], [-1.539, 1.197, 17.506], [2.065, 6.392, 17.513], [1.671, 3.598, 17.507], [-5.138, 6.003, 18.923], [-5.539, 3.191, 18.944], [-1.936, 8.396, 18.932], [-2.332, 5.594, 18.934], [0.064, 2.398, 18.913], [3.661, 7.592, 18.928], [-4.736, 8.797, 18.942], [-2.736, 2.801, 18.928], [0.855, 8.002, 18.945], [0.465, 5.205, 18.921], [1.662, 3.595, 20.328], [-6.737, 4.794, 20.324], [-3.135, 9.999, 20.354], [-3.533, 7.196, 20.366], [-1.145, 4.009, 20.352], [-1.541, 1.2, 20.337], [2.071, 6.395, 20.355], [-3.938, 4.388, 20.339], [-0.34, 9.592, 20.357], [-0.735, 6.806, 20.359]]}}], "notes_on_the_results": {"notes": ["in cells 1 and 2 the two interfaces together are rich in the semiconductor's anions, as the search could choose among a face's endings and add atoms; a real contact with fewer to draw on could have another barrier", "at hole barriers under 0.00 eV the Fermi level is inside r²SCAN's own valence band, whose holes may hold the barrier up", "the search could add or remove atoms at the chemical potentials given, as if from a reservoir, and the interface energy includes what that gained; had the two crystals been their only source, with pure elements left over, the same cells would give 2.33 J/m², or less if those elements reacted in turn"]}, "run_times": ["structure search with the learned potential PET-MAD, 6 runs (106 to 173 atoms): 683 to 1,062 s each on 16 vCPUs (AMD EPYC, Intel Xeon).", "r²SCAN relaxation in our DFT code, 2 runs (138 to 173 atoms): 211 to 607 s each on 16 vCPUs (AMD EPYC).", "r²SCAN single point in our DFT code (138 atoms): 895 s on 16 vCPUs (AMD EPYC).", "r²SCAN single point in our DFT code (173 atoms): 209 s on 60 vCPUs (AMD EPYC)."]}